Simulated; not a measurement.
{"material": "amorphous Si₇₀Zr₁₈B₁₂ oxynitride with 68% N", "family": "silicate glasses and oxynitrides", "design": {"base": "Si", "second": "B", "second_percent": 12, "third": "Zr", "third_percent": 18, "fourth": null, "fourth_percent": 0, "nitrogen": 68}, "nominal_atomic_percent": {"B": 4.9, "N": 40.22, "O": 18.93, "Si": 28.6, "Zr": 7.35}, "method": "One cell of this glass, which learned potentials quenched from the melt and DFT then relaxed. One cell's values scatter about the glass's. Springs kept the hot anions from pairing. So fast a quench leaves more disorder than a real glass has, and the composition may really crystallise or unmix. VASP then calculated the cells in r²SCAN+rVV10 at one k-point, without spin. A cell counts as relaxed if no force is over 0.15 eV/Å. A learned potential proposes how the ions follow a strain or a field, and directions in which it slides are pinned. That can leave one cell's modulus a fifth too high. The moduli are Voigt's averages, an upper bound. Neighbours are counted within 1.32 times the cation's usual distance to its three nearest anions, and their means are over the cations. The mean bond length averages each kind of bond's median. The formation energy is from the elements' crystals and molecules, whose runs had their own cutoff and k-meshes, with no correction. The electrons' responses are plain r²SCAN's. The spectrum is of independent electrons on a finer mesh, with the empty bands raised by HSE06's shift. Tauc's line is fitted where α is 30,000 to 200,000 per cm, and no gap is given where it ends well below the cells' lowest transitions. The index is at 633 nm, from ε∞ in a finite field, with that spectrum's dispersion.", "check_against_measurements": {"summary": "Against measurements on dense films and bulk glasses of oxides and oxynitrides, this method's mean error, and its root-mean-square error in a change, were: density 1% low and 5% (45 cases); Young's modulus 18% low and 21% (29 cases); index 1% high and 3% (34 cases); dielectric constant κ 3% low and 37% (76 cases); Tauc gap 13% low and 23% (31 cases, and 1 with no value). Over amorphous materials of all sorts, they were 1% high and 2% for 50 bond lengths, and 1% high and 13% for 53 coordination numbers. No formation energy or thermal conductivity was compared.", "properties": {"density": {"bar": "met", "least_change_taken_as_resolved": "12%"}, "Young's modulus": {"bar": "missed, with an error in a change of 21% (23% among films), against a bar of 11% and 64% for predicting no change", "least_change_taken_as_resolved": "26%"}, "refractive index": {"bar": "missed, with an error in a change of 4.1% among films, against a bar of 3.5% and 19% for predicting no change", "least_change_taken_as_resolved": "7%"}, "dielectric constant κ": {"bar": "missed, with an error in a change of 37% (45% among films), against a bar of 15% and 90% for predicting no change", "least_change_taken_as_resolved": "45%"}, "Tauc gap": {"bar": "missed, with an error in a change of 23%, against a bar of 9% and 39% for predicting no change", "least_change_taken_as_resolved": "26%"}, "mean bond length": {"bar": "missed, with an error in a change of 2.7% among films, against a bar of 2% and 22% for predicting no change", "least_change_taken_as_resolved": "4%"}, "mean coordination number": {"bar": "missed, with an error in a change of 13% (15% among films), against a bar of 10% and 69% for predicting no change", "least_change_taken_as_resolved": "17%"}}}, "caution": "Some of these results are doubtful; see the notes after them.", "atoms_in_the_cell": {"B": 5, "N": 41, "O": 18, "Si": 29, "Zr": 7}, "density_g_per_cm3": 3.262, "youngs_modulus_gpa": 130.638, "mean_coordination": 4.122, "mean_bond_length_angstrom": 1.789, "formation_energy_ev_per_atom": -1.652, "static_dielectric_constant": 10.09, "refractive_index": 2.015, "tauc_gap_ev": 3.222, "bulk_modulus_gpa": 97.73, "shear_modulus_gpa": 51.142, "electronic_dielectric_constant": 3.9, "hse06_gap_between_levels_at_gamma_ev": 3.282, "failures": [], "structure_from_the_learned_potential": {"cubic_cell_side_angstrom": 10.667, "positions_angstrom": {"B": [[2.15, 0.992, 9.65], [0.187, 2.715, 0.237], [8.899, 1.232, 4.475], [7.387, 5.968, 1.642], [6.024, 9.204, 1.091]], "N": [[9.952, 4.754, 2.578], [4.04, 10.363, 4.023], [2.239, 9.101, 1.794], [4.974, 0.714, 6.614], [8.773, 8.119, 4.011], [4.217, 7.807, 3.439], [8.281, 7.188, 1.256], [3.704, 7.921, 10.292], [6.61, 9.145, 2.453], [6.59, 3.577, 5.189], [0.375, 7.414, 0.462], [4.754, 8.823, 6.018], [1.672, 4.53, 3.859], [0.006, 9.495, 2.638], [1.12, 8.467, 8.377], [4.926, 9.959, 8.69], [2.231, 9.973, 6.083], [6.674, 6.367, 2.855], [4.748, 9.819, 1.303], [5.19, 6.176, 5.392], [0.941, 3.85, 6.895], [2.5, 10.555, 10.418], [1.079, 1.877, 10.221], [10.434, 6.254, 7.761], [2.778, 1.476, 8.441], [6.42, 4.704, 7.382], [9.172, 8.38, 9.267], [10.112, 5.866, 5.184], [6.388, 8.522, 10.513], [7.804, 6.391, 9.18], [3.345, 3.745, 9.96], [10.391, 10.195, 10.351], [8.232, 7.722, 6.671], [5.48, 2.006, 9.092], [7.748, 0.059, 8.761], [0.128, 8.582, 5.519], [7.769, 4.875, 0.852], [1.267, 6.882, 3.162], [7.678, 2.811, 2.501], [2.633, 7.031, 6.436], [5.27, 7.173, 8.133]], "O": [[7.535, 1.228, 4.568], [2.31, 5.439, 1.222], [5.433, 5.051, 9.795], [5.58, 3.174, 0.83], [10.272, 10.438, 7.598], [10.26, 2.317, 1.465], [10.66, 3.975, 10.338], [4.117, 5.255, 3.073], [5.138, 2.053, 3.39], [2.866, 1.785, 4.8], [8.97, 4.143, 6.738], [7.807, 2.445, 10.313], [4.009, 3.992, 6.385], [7.633, 2.238, 7.534], [2.075, 5.759, 8.793], [9.543, 0.105, 4.803], [2.623, 1.376, 2.249], [9.675, 2.324, 4.075]], "Si": [[1.463, 6.897, 7.764], [7.187, 3.285, 0.938], [6.635, 2.446, 3.884], [0.181, 8.599, 9.897], [8.934, 7.127, 8.053], [9.974, 9.375, 4.128], [5.018, 8.433, 9.376], [0.887, 8.149, 1.963], [4.401, 7.255, 6.546], [9.372, 7.433, 5.47], [7.643, 7.855, 2.792], [10.344, 4.937, 6.642], [7.857, 7.725, 10.315], [5.438, 4.61, 5.981], [5.132, 6.417, 3.68], [0.812, 9.509, 6.946], [4.878, 9.289, 2.96], [2.528, 5.55, 2.803], [7.191, 1.647, 8.996], [7.496, 3.587, 6.696], [6.295, 5.823, 8.596], [3.9, 10.335, 5.788], [4.4, 0.914, 8.249], [3.654, 1.293, 3.465], [9.378, 3.119, 2.681], [3.314, 9.324, 0.531], [4.926, 3.334, 10.015], [9.338, 10.226, 8.982], [0.269, 5.513, 3.769]], "Zr": [[1.751, 3.354, 8.841], [2.343, 3.518, 5.482], [9.835, 5.587, 0.703], [6.291, 9.784, 7.142], [3.368, 5.842, 10.289], [1.11, 0.288, 1.3], [2.402, 8.362, 4.659]]}}, "structure_relaxed_by_dft": {"cubic_cell_side_angstrom": 10.645, "positions_angstrom": {"B": [[2.13, 0.956, 9.629], [0.172, 2.687, 0.246], [8.89, 1.243, 4.484], [7.431, 5.93, 1.619], [6.043, 9.209, 1.057]], "N": [[9.957, 4.746, 2.594], [4.071, 10.354, 3.975], [2.272, 9.089, 1.858], [4.98, 0.7, 6.619], [8.774, 8.085, 3.989], [4.261, 7.81, 3.383], [8.309, 7.171, 1.244], [3.703, 7.876, 10.313], [6.647, 9.144, 2.415], [6.567, 3.561, 5.183], [0.43, 7.426, 0.455], [4.672, 8.816, 5.946], [1.684, 4.496, 3.906], [0.009, 9.468, 2.634], [1.133, 8.466, 8.349], [4.865, 9.933, 8.689], [2.198, 9.98, 6.015], [6.688, 6.334, 2.823], [4.768, 9.832, 1.275], [5.144, 6.152, 5.337], [0.911, 3.821, 6.912], [2.45, 10.491, 10.407], [1.05, 1.846, 10.207], [10.421, 6.246, 7.766], [2.758, 1.465, 8.429], [6.356, 4.705, 7.36], [9.165, 8.36, 9.235], [10.092, 5.846, 5.198], [6.393, 8.491, 10.475], [7.769, 6.386, 9.142], [3.331, 3.751, 9.959], [10.324, 10.181, 10.349], [8.205, 7.708, 6.654], [5.459, 2.009, 9.095], [7.696, 0.033, 8.732], [0.117, 8.566, 5.512], [7.832, 4.852, 0.812], [1.285, 6.845, 3.162], [7.675, 2.82, 2.503], [2.614, 7.015, 6.421], [5.291, 7.228, 8.066]], "O": [[7.524, 1.221, 4.541], [2.135, 5.305, 1.231], [5.39, 5.091, 9.772], [5.595, 3.221, 0.831], [10.245, 10.431, 7.579], [10.242, 2.308, 1.492], [10.625, 3.954, 10.322], [4.11, 5.273, 2.938], [5.133, 2.076, 3.349], [2.925, 1.703, 4.838], [8.913, 4.182, 6.779], [7.809, 2.395, 10.306], [3.967, 3.964, 6.346], [7.611, 2.246, 7.544], [2.074, 5.76, 8.804], [9.552, 0.12, 4.781], [2.587, 1.42, 2.26], [9.659, 2.36, 4.117]], "Si": [[1.468, 6.89, 7.753], [7.207, 3.284, 0.925], [6.629, 2.449, 3.868], [0.196, 8.608, 9.87], [8.913, 7.103, 8.032], [9.959, 9.354, 4.124], [4.996, 8.411, 9.377], [0.91, 8.132, 1.972], [4.363, 7.246, 6.493], [9.351, 7.411, 5.46], [7.653, 7.832, 2.762], [10.311, 4.923, 6.659], [7.866, 7.697, 10.285], [5.397, 4.595, 5.948], [5.135, 6.402, 3.621], [0.802, 9.496, 6.916], [4.926, 9.292, 2.926], [2.495, 5.474, 2.788], [7.163, 1.625, 8.987], [7.453, 3.591, 6.703], [6.261, 5.838, 8.565], [3.872, 10.385, 5.737], [4.385, 0.908, 8.251], [3.666, 1.3, 3.435], [9.37, 3.126, 2.702], [3.311, 9.303, 0.557], [4.919, 3.361, 10.002], [9.296, 10.204, 8.958], [0.281, 5.494, 3.799]], "Zr": [[1.729, 3.342, 8.856], [2.292, 3.428, 5.504], [9.909, 5.584, 0.721], [6.236, 9.685, 7.126], [3.298, 5.815, 10.355], [1.082, 0.298, 1.322], [2.44, 8.389, 4.602]]}}, "notes_on_the_results": {"known_limit": "Over the 6 cells of amorphous Si₇₀Zr₁₈B₁₂ oxynitride with 68% N, 2 of the 29 B atoms have only two neighbours. The learned potential's fast quench often leaves such atoms, so boron's coordination here, and the properties that depend on it, needn't be a real glass's."}, "run_times": ["melt and quench on the learned potential PET-MAD-S 1.6 (with VASP's single points, to correct its pressure), 6 runs (98 to 103 atoms): 6,443 to 6,654 s each on 4 vCPUs (AMD EPYC).", "r²SCAN+rVV10 relaxation in VASP, 6 runs (98 to 103 atoms): 256 to 474 s each on 16 vCPUs (AMD EPYC, Intel Xeon).", "r²SCAN response to a field in VASP, 4 runs (98 to 103 atoms): 1,259 to 1,811 s each on 16 vCPUs (AMD EPYC).", "r²SCAN+rVV10 force constants in VASP, 4 runs (98 to 103 atoms): 451 to 844 s each on 16 vCPUs (AMD EPYC).", "r²SCAN+rVV10 elastic constants in VASP, 6 runs (98 to 103 atoms): 709 to 1,023 s each on 16 vCPUs (AMD EPYC).", "HSE06 levels in VASP, 4 runs (98 to 103 atoms): 119 to 169 s each on 16 vCPUs (AMD EPYC, Intel Xeon).", "r²SCAN optical spectrum in VASP, 4 runs (98 to 103 atoms): 558 to 1,055 s each on 16 vCPUs (AMD EPYC)."]}